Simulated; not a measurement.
{"formula": "C28H28N2Ni2O14", "space_group": "P-1", "property": "electric field gradients and quadrupole couplings", "method": {"name": "r²SCAN+rVV10", "program": "our DFT code", "known_error": "In our tests on 74 crystals, none a known magnet or with a U, 83 quadrupole couplings lay typically 10% from the measured ones, but small ones can be far off, and in four salts with nearly degenerate d orbitals Fe's Mössbauer splittings were mostly 1.6 to 3 times too large."}, "notes": ["The gradients are for atoms at rest. Vzz is the tensor's principal value of largest size. A coupling is the size of eQVzz/h, for the isotope's tabulated quadrupole moment Q (Stone, IAEA, INDC(NDS)-0833, 2021). A site's number counts its element's sites in the structure's order.", "The gradient at Ni is less sure than the known error says. In our repeats of gradients over 0.3 × 10²¹ V/m² that passed our other checks, our DFT code's and VASP's sizes differed by over a quarter at 17 of 48 sites of Ni and 12 of 44 of Ir, against 4% of all others.", "The gradients are those of the magnetic state, whose order, uneven filling of the orbitals or slight distortion can give a site a gradient or an asymmetry that the structure's symmetry forbids. Where it makes a site's atoms differ, the largest is given. An NQR line leaves out the hyperfine field of that order, which would split it.", "Our tests had no ²H, and no ¹⁴N in a molecule. Where water or a CH₃, NH₃ or NH₄ group turns, a measured coupling is an average, and can be far smaller.", "The remaining notes are on the crystal's structure and ground state.", "Without a U, the gap in r²SCAN+rVV10 of a compound with moments on an open d shell can be several times too narrow.", "r²SCAN+rVV10 can choose the wrong magnetic order, or give one to a crystal that really has none."], "caution": "Some of these results are doubtful; see the notes after them.", "values": {"sites": {"N": {"Vzz_1e21_V_per_m2": -6.74, "asymmetry": 0.19, "Vzz_axis": "at 59° to its shortest bond (to C)", "isotope": "14N", "quadrupole_coupling_size_MHz": 3.33, "highest_NQR_line_MHz": 2.66}, "H1": {"Vzz_1e21_V_per_m2": 2.64, "asymmetry": 0.09, "isotope": "2H", "quadrupole_coupling_size_MHz": 0.183, "highest_NQR_line_MHz": 0.141}, "H2": {"Vzz_1e21_V_per_m2": 2.68, "asymmetry": 0.08, "isotope": "2H", "quadrupole_coupling_size_MHz": 0.185, "highest_NQR_line_MHz": 0.143}, "H3": {"Vzz_1e21_V_per_m2": 2.94, "asymmetry": 0.09, "isotope": "2H", "quadrupole_coupling_size_MHz": 0.203, "highest_NQR_line_MHz": 0.157}, "H4": {"Vzz_1e21_V_per_m2": 3.36, "asymmetry": 0.13, "isotope": "2H", "quadrupole_coupling_size_MHz": 0.232, "highest_NQR_line_MHz": 0.182}, "H5": {"Vzz_1e21_V_per_m2": 3.13, "asymmetry": 0.15, "isotope": "2H", "quadrupole_coupling_size_MHz": 0.216, "highest_NQR_line_MHz": 0.17}, "H6": {"Vzz_1e21_V_per_m2": 3.26, "asymmetry": 0.14, "isotope": "2H", "quadrupole_coupling_size_MHz": 0.225, "highest_NQR_line_MHz": 0.177}, "H7": {"Vzz_1e21_V_per_m2": 2.82, "asymmetry": 0.05, "isotope": "2H", "quadrupole_coupling_size_MHz": 0.195, "highest_NQR_line_MHz": 0.148}, "H8": {"Vzz_1e21_V_per_m2": 2.83, "asymmetry": 0.08, "isotope": "2H", "quadrupole_coupling_size_MHz": 0.195, "highest_NQR_line_MHz": 0.151}, "H9": {"Vzz_1e21_V_per_m2": 2.85, "asymmetry": 0.02, "isotope": "2H", "quadrupole_coupling_size_MHz": 0.197, "highest_NQR_line_MHz": 0.148}, "H10": {"Vzz_1e21_V_per_m2": 2.95, "asymmetry": 0.08, "isotope": "2H", "quadrupole_coupling_size_MHz": 0.204, "highest_NQR_line_MHz": 0.157}, "H11": {"Vzz_1e21_V_per_m2": 2.93, "asymmetry": 0.09, "isotope": "2H", "quadrupole_coupling_size_MHz": 0.202, "highest_NQR_line_MHz": 0.157}, "H12": {"Vzz_1e21_V_per_m2": 2.75, "asymmetry": 0.07, "isotope": "2H", "quadrupole_coupling_size_MHz": 0.19, "highest_NQR_line_MHz": 0.146}, "H13": {"Vzz_1e21_V_per_m2": 3.4, "asymmetry": 0.13, "isotope": "2H", "quadrupole_coupling_size_MHz": 0.235, "highest_NQR_line_MHz": 0.184}, "H14": {"Vzz_1e21_V_per_m2": 2.83, "asymmetry": 0.04, "isotope": "2H", "quadrupole_coupling_size_MHz": 0.195, "highest_NQR_line_MHz": 0.149}, "Ni": {"Vzz_1e21_V_per_m2": -1.58, "asymmetry": 0.58, "isotope": "61Ni", "quadrupole_coupling_size_MHz": 6.2, "highest_NQR_line_MHz": 3.27}, "C1": {"Vzz_1e21_V_per_m2": 3.24, "asymmetry": 0.35}, "C2": {"Vzz_1e21_V_per_m2": 4.92, "asymmetry": 0.11}, "C3": {"Vzz_1e21_V_per_m2": 2.93, "asymmetry": 0.83}, "C4": {"Vzz_1e21_V_per_m2": 3.76, "asymmetry": 0.2}, "C5": {"Vzz_1e21_V_per_m2": 2.69, "asymmetry": 0.13}, "C6": {"Vzz_1e21_V_per_m2": 2.92, "asymmetry": 0.07}, "C7": {"Vzz_1e21_V_per_m2": 3.02, "asymmetry": 0.83}, "C8": {"Vzz_1e21_V_per_m2": -3.7, "asymmetry": 0.39}, "C9": {"Vzz_1e21_V_per_m2": 2.06, "asymmetry": 0.47}, "C10": {"Vzz_1e21_V_per_m2": 2.65, "asymmetry": 0.14}, "C11": {"Vzz_1e21_V_per_m2": 3.38, "asymmetry": 0.22}, "C12": {"Vzz_1e21_V_per_m2": 1.51, "asymmetry": 0.71}, "C13": {"Vzz_1e21_V_per_m2": 3.42, "asymmetry": 0.34}, "C14": {"Vzz_1e21_V_per_m2": 3.77, "asymmetry": 0.13}, "O1": {"Vzz_1e21_V_per_m2": 16.9, "asymmetry": 0.96, "isotope": "17O", "quadrupole_coupling_size_MHz": 10.5, "highest_NQR_line_MHz": 2.79}, "O2": {"Vzz_1e21_V_per_m2": -10.5, "asymmetry": 0.75, "isotope": "17O", "quadrupole_coupling_size_MHz": 6.48, "highest_NQR_line_MHz": 1.79}, "O3": {"Vzz_1e21_V_per_m2": -14.1, "asymmetry": 0.67, "isotope": "17O", "quadrupole_coupling_size_MHz": 8.71, "highest_NQR_line_MHz": 2.44}, "O4": {"Vzz_1e21_V_per_m2": -12.4, "asymmetry": 0.63, "isotope": "17O", "quadrupole_coupling_size_MHz": 7.68, "highest_NQR_line_MHz": 2.16}, "O5": {"Vzz_1e21_V_per_m2": -13.1, "asymmetry": 0.68, "isotope": "17O", "quadrupole_coupling_size_MHz": 8.09, "highest_NQR_line_MHz": 2.26}, "O6": {"Vzz_1e21_V_per_m2": 11.0, "asymmetry": 0.97, "isotope": "17O", "quadrupole_coupling_size_MHz": 6.81, "highest_NQR_line_MHz": 1.81}, "O7": {"Vzz_1e21_V_per_m2": -13.4, "asymmetry": 0.43, "isotope": "17O", "quadrupole_coupling_size_MHz": 8.28, "highest_NQR_line_MHz": 2.4}}}, "structure": {"cell": {"a": 6.534, "b": 9.679, "c": 11.561, "alpha": 96.58, "beta": 109.01, "gamma": 100.47}, "sites": [["N", "2i", 0.0521, 0.3436, 0.1648], ["H", "2i", 0.0887, 0.8186, 0.4707], ["H", "2i", 0.1631, 0.1693, 0.6452], ["H", "2i", 0.1065, 0.0223, 0.4001], ["H", "2i", 0.2555, 0.5107, 1.0028], ["H", "2i", 0.2761, 0.5011, 0.4461], ["H", "2i", 0.317, 0.3933, 0.9158], ["H", "2i", 0.3029, 0.7862, 0.6592], ["H", "2i", 0.2741, 0.7227, 0.8506], ["H", "2i", 0.3123, 0.0222, 0.7752], ["H", "2i", 0.3226, 0.9674, -0.0393], ["H", "2i", 0.3527, 0.1587, 0.0528], ["H", "2i", 0.3775, 0.3911, 0.172], ["H", "2i", 0.4672, 0.5856, 0.4082], ["H", "2i", 0.3966, 0.2314, 0.4272], ["Ni", "2i", 0.0576, 0.547, 0.227], ["C", "2i", 0.0117, 0.0712, 0.0352], ["C", "2i", 0.0371, 0.2316, 0.6202], ["C", "2i", 0.1387, 0.7563, 0.8715], ["C", "2i", 0.1501, 0.3787, 0.6095], ["C", "2i", 0.1642, 0.8919, 0.9343], ["C", "2i", 0.2096, 0.1763, 0.0744], ["C", "2i", 0.2243, 0.3086, 0.1398], ["C", "2i", 0.2325, 0.8783, 0.2991], ["C", "2i", 0.2354, 0.011, 0.3625], ["C", "2i", 0.4319, 0.88, 0.67], ["C", "2i", 0.4378, 0.0107, 0.7349], ["C", "2i", 0.396, 0.8657, 0.2461], ["C", "2i", 0.4096, 0.735, 0.1669], ["C", "2i", 0.4011, 0.1307, 0.378], ["O", "2i", 0.0682, 0.7612, 0.2883], ["O", "2i", 0.1395, 0.4902, 0.6717], ["O", "2i", 0.234, 0.4684, 0.9172], ["O", "2i", 0.2501, 0.3735, 0.5334], ["O", "2i", 0.3082, 0.5711, 0.3949], ["O", "2i", 0.2613, 0.6183, 0.1401], ["O", "2i", 0.4334, 0.2531, 0.8731]], "relaxed_in": "r²SCAN+rVV10", "starting_structure": "a measured one from the Crystallography Open Database"}, "ground_state": {"method": "r²SCAN+rVV10", "program": "our DFT code", "energy_above_hull_meV_per_atom": 176, "magnetic_order": "antiferromagnetic", "kind_of_order_is_decided_in_this_method": false}, "notes_on_the_results": {"notes": ["By Löwdin's projections, N's p orbital along the axis of Vzz holds 1.55 electrons, and the two across it 1.19 each on average. These counts move charge from anions to cations, so they compare only between sites with like neighbours, and to about 0.03 electron. In our tests such counts followed large changes of a gradient, but not always those of about 10%.", "Where the asymmetry is near 1, Vzz's sign and axis say little.", "The remaining notes are on the crystal's structure and ground state.", "The crystal's relaxation moved far from the starting structure.", "The magnetic order is undecided, since the lowest states are too close to rank with confidence.", "The gap depends on the order: in r²SCAN+rVV10 and on the same k-points, another state, with a net moment of 2.0 μB per formula unit, has a gap that is 0.06 eV narrower."]}, "run_times": {"this_property": ["Our DFT code, r²SCAN+rVV10 single point with electric field gradients (74 atoms, 72 k-points, spin-polarised): 2.6 min on 16 vCPUs (AMD EPYC).", "Our DFT code, r²SCAN+rVV10 single point (74 atoms, 72 k-points, spin-polarised): 3.2 min on 16 vCPUs (AMD EPYC).", "Together these used 93 vCPU-minutes."]}}